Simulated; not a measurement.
{"formula": "Ba3Mn2S7", "space_group": "I4/mmm", "property": "phonon spectrum", "method": {"name": "harmonic phonons by finite displacements in r²SCAN", "program": "The DFT code for the forces and phonopy 4.13 for the interpolation, with our own scripts for the force constants and sums", "known_error": "In our tests on crystals that r²SCAN makes magnetic metals, the highest optical frequency at Γ, without any longitudinal shift, was typically 4% from the measured one and at worst 19% (12 crystals), but it gave a stable ferromagnet (hcp Co) a large imaginary mode in two programs."}, "notes": ["The force constants are from frozen waves at 4 distinct wavevectors, on a superlattice that is at least 9 Å across. The softest waves were calculated again with more k-points.", "The electrons are smeared by 0.15 eV, which weakens any anomaly that comes from the Fermi surface.", "On a superlattice under 10 Å across the displacements may be off by 5% or more, since it has few of the long waves on which they rest.", "The sums over the modes are given whether or not the crystal survives to each temperature, and leave out anharmonicity, thermal expansion, the electrons' part and the spins' part.", "The k-points can move a metal's low modes far: in our tests a denser mesh raised one by half in one metal, and made a large imaginary one real in another.", "An instability that the Fermi surface causes between the calculated wavevectors could be missed, as could a weak one to a uniform strain.", "The Debye temperature is that of a Debye spectrum with the same mean frequency, and can lie far from the usual one, which rests on the sound waves.", "The dispersion's lines are in the reciprocal axes of the conventional cell, and run from Γ up to the wave that doubles the primitive cell. A point with * is interpolated, which is least sure for the lowest branches, and can make a real mode imaginary. On a superlattice under 10 Å across, a low mode with * can be off by half or more, as one was in our test of HfVGe.", "Wavevectors q are in the reciprocal axes of the conventional cell.", "The remaining notes are on the crystal's structure and ground state.", "Without a U, r²SCAN can turn an insulating sulfide or selenide with moments into a metal, as r²SCAN did GaV₄S₈ in our tests, though most such metals had no gap in HSE06 either.", "r²SCAN can give a metal moments that are too large, or that the real one lacks, and can choose the wrong order."], "caution": "The crystal's structure or ground state is in some doubt; see the notes after the results.", "structure": {"cell": {"a": 4.768, "c": 24.994}, "sites": [["Ba", "2a", 0, 0, 0], ["Ba", "4e", 0, 0, 0.1793], ["Mn", "4e", 0, 0, 0.3991], ["S", "2b", 0, 0, 0.5], ["S", "4e", 0, 0, 0.3059], ["S", "8g", 0, 0.5, 0.0916]], "relaxed_in": "r²SCAN", "starting_structure": "a calculated one from the Alexandria database"}, "values": {"has_imaginary_modes": false, "highest_frequency_cm-1": 316, "optical_frequencies_at_gamma_cm-1": [46, 46, 55, 55, 87, 87, 87, 89, 92, 92, 116, 125, 126, 126, 138, 138, 141, 144, 144, 147, 153, 153, 154, 154, 166, 181, 189, 268, 269, 269, 278, 278, 316], "frequencies_at_zone_boundary_cm-1": {"q = (0, 0, 1)": [23, 23, 32, 32, 55, 58, 59, 59, 87, 87, 92, 92, 97, 103, 127, 127, 132, 141, 141, 141, 141, 141, 146, 153, 153, 153, 153, 170, 176, 190, 269, 269, 274, 279, 279, 315], "q = (1/2, 1/2, 0)": [54, 70, 71, 75, 75, 80, 81, 82, 85, 90, 99, 101, 101, 106, 107, 114, 130, 131, 134, 135, 177, 180, 184, 186, 202, 211, 211, 212, 212, 213, 216, 220, 266, 280, 281, 289], "q = (1/2, 0, 1/2)": [59, 60, 62, 66, 71, 75, 76, 83, 88, 94, 100, 104, 113, 117, 126, 128, 131, 138, 151, 155, 156, 158, 167, 167, 168, 170, 189, 197, 209, 210, 242, 251, 255, 264, 285, 290]}, "dispersion_cm-1": {"(ζ, 0, 0)": {"ζ = 0": [0, 0, 0, 46, 46, 55, 55, 87, 87, 87, 89, 92, 92, 116, 125, 126, 126, 138, 138, 141, 144, 144, 147, 153, 153, 154, 154, 166, 181, 189, 268, 269, 269, 278, 278, 316], "ζ = 1/2*": [59, 61, 62, 66, 71, 75, 76, 84, 87, 94, 100, 105, 112, 119, 125, 128, 131, 138, 151, 155, 156, 158, 167, 167, 168, 170, 189, 197, 209, 209, 242, 251, 255, 264, 285, 290], "ζ = 1": [23, 23, 32, 32, 55, 58, 59, 59, 87, 87, 92, 92, 97, 103, 127, 127, 132, 141, 141, 141, 141, 141, 146, 153, 153, 153, 153, 170, 176, 190, 269, 269, 274, 279, 279, 315]}, "(ζ, ζ, 0)": {"ζ = 0": [0, 0, 0, 46, 46, 55, 55, 87, 87, 87, 89, 92, 92, 116, 125, 126, 126, 138, 138, 141, 144, 144, 147, 153, 153, 154, 154, 166, 181, 189, 268, 269, 269, 278, 278, 316], "ζ = 1/4*": [51, 55, 61, 69, 70, 73, 74, 81, 90, 102, 111, 112, 114, 119, 124, 125, 131, 133, 134, 136, 157, 160, 167, 170, 178, 182, 183, 185, 188, 192, 244, 247, 271, 273, 275, 301], "ζ = 1/2": [54, 70, 71, 75, 75, 80, 81, 82, 85, 90, 99, 101, 101, 106, 107, 114, 130, 131, 134, 135, 177, 180, 184, 186, 202, 211, 211, 212, 212, 213, 216, 220, 266, 280, 281, 289]}, "(0, 0, ζ)": {"ζ = 0": [0, 0, 0, 46, 46, 55, 55, 87, 87, 87, 89, 92, 92, 116, 125, 126, 126, 138, 138, 141, 144, 144, 147, 153, 153, 154, 154, 166, 181, 189, 268, 269, 269, 278, 278, 316], "ζ = 1/2*": [14, 14, 30, 40, 40, 58, 58, 75, 87, 87, 92, 92, 95, 108, 127, 127, 130, 139, 139, 141, 144, 144, 146, 153, 153, 154, 154, 167, 179, 190, 269, 269, 271, 278, 278, 316], "ζ = 1": [23, 23, 32, 32, 55, 58, 59, 59, 87, 87, 92, 92, 97, 103, 127, 127, 132, 141, 141, 141, 141, 141, 146, 153, 153, 153, 153, 170, 176, 190, 269, 269, 274, 279, 279, 315]}}, "density_of_states": {"bin_width_cm-1": 20, "percent_of_modes": [0, 1, 5, 14, 7, 12, 13, 9, 9, 9, 4, 2, 3, 8, 3, 1]}, "mean_frequency_cm-1": 148, "mean_frequency_by_element_cm-1": {"Ba": 79, "Mn": 164, "S": 173}, "debye_temperature_of_the_mean_frequency_K": 283, "widest_gap_cm-1": 0, "zero_point_energy_meV_per_atom": 27.5, "vibrational_free_energy_meV_per_atom": {"50 K": 27, "100 K": 22, "200 K": 0, "298 K": -33, "600 K": -178, "1000 K": -430}, "vibrational_entropy_J_per_K_mol_atoms": {"50 K": 4.6, "100 K": 13.7, "200 K": 27.7, "298 K": 36.9, "600 K": 53.9, "1000 K": 66.6}, "isochoric_heat_capacity_J_per_K_mol_atoms": {"50 K": 8.9, "100 K": 17.2, "200 K": 22.4, "298 K": 23.7, "600 K": 24.6, "1000 K": 24.8}, "isochoric_specific_heat_at_298_K_J_per_g_K": 0.381, "mean_on_site_force_constant_N_per_m": {"Ba": 57, "Mn": 99, "S": 64}, "rms_displacement_along_one_axis_at_298_K_Å": {"Ba": 0.109, "Mn": 0.096, "S": 0.118}, "rms_displacement_along_one_axis_at_0_K_Å": {"Ba": 0.042, "Mn": 0.047, "S": 0.06}, "rms_displacement_by_axis_at_298_K_Å": {"Ba": {"c": 0.101, "perpendicular to c": 0.113}, "Mn": {"c": 0.103, "perpendicular to c": 0.092}, "S": {"c": 0.12, "perpendicular to c": 0.117}}}, "ground_state": {"method": "r²SCAN", "program": "dft", "energy_above_hull_meV_per_atom": 80, "magnetic_order": "ferromagnetic", "kind_of_order_is_decided_in_this_method": false}, "notes_on_the_results": {"notes": ["The zone's boundary is listed only where a wave doubles the cell. The softest mode there has 57% of its kinetic energy on Ba, 31% on S and 12% on Mn, and moves the atoms mostly perpendicular to c.", "The spectrum has no gap wider than 6 cm⁻¹.", "The forces are those of its calculated ferromagnetic order at 0 K.", "The remaining notes are on the crystal's structure and ground state.", "The magnetic order is undecided, since the lowest states are too close to rank with confidence."]}, "run_times": {"this_property": ["r²SCAN single point, 45 runs (spin-polarised): from 25 s (12 atoms, 392 k-points) to 13 min (24 atoms, 400 k-points) on 16 vCPUs, summing to 2.6 h.", "phonopy, phonon spectrum and thermal properties from given force constants (12 atoms): 1 s on 4 vCPUs (AMD EPYC).", "phonopy, phonon density of states from given force constants (12 atoms): 1 s on 4 vCPUs (AMD EPYC).", "phonopy, phonon dispersion from given force constants (12 atoms): 2 s on 4 vCPUs (AMD EPYC).", "Together these used 42 vCPU-hours."]}}